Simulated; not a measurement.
{"formula": "ZrSe3", "space_group": "P2_1/m", "property": "relaxed structure and ground state", "method": {"name": "LDA", "program": "dft", "in_general": "The crystal is relaxed with density functional theory in a plane-wave PAW code, using LDA, the local density approximation, with spin. DFT starts from a learned potential's guess (PET-MAD or PET-OMat) where that lies near the starting structure, and from the starting structure too where the guess goes far. A few collinear magnetic orders are tried wherever a moment survives, and the relaxation keeps the starting symmetry unless such an order lowers it. All this is at 0 K, for perfectly ordered crystals, without zero-point energy, spin–orbit coupling, a Hubbard U or long-range dispersion forces.", "caveats": ["Its PAW files were made for PBE, and in tests two programs' LDA formation energies typically differed by 0.01 eV per atom, and by 0.02 in oxides."]}, "structure": {"cell": {"a": 5.274, "b": 3.683, "c": 9.257, "beta": 96.96}, "sites": [["Zr", "2e", 0.2157, 0.25, 0.3387], ["Se", "2e", 0.0517, 0.25, 0.8294], ["Se", "2e", 0.6009, 0.25, 0.8379], ["Se", "2e", 0.7375, 0.25, 0.4439]], "relaxed_in": "LDA", "starting_structure": "a measured one from the Crystallography Open Database", "before_relaxation": {"space_group": "P2_1/m", "cell": {"a": 5.41, "b": 3.77, "c": 9.45, "beta": 97.5}, "sites": [["Zr", "2e", 0.215, 0.25, 0.343], ["Se", "2e", 0.045, 0.25, 0.825], ["Se", "2e", 0.612, 0.25, 0.831], ["Se", "2e", 0.736, 0.25, 0.447]]}}, "values": {"volume_Å3_per_atom": 22.31, "density_g_per_cm3": 6.11, "formation_energy_eV_per_atom": -1.097, "band_gap_eV": 0.0, "magnetic_order": "none"}, "measured": ["Measured at an unlisted temperature: a = 5.410 Å, b = 3.770 Å, c = 9.450 Å and β = 97.50° (Naturwissenschaften 45, 416, 1958; COD 1538873). The relaxed volume is 6.6% smaller. In the measured cell, the relaxed fractional coordinates put every atom within 0.10 Å of its measured place."], "notes_on_the_results": {"notes": ["Relaxed ZrSe₃: space group P2_1/m, 8 atoms in the primitive cell, 22.31 Å³ per atom, 6.11 g/cm³", "Neighbours: Zr has 8 Se (2 at 2.70, 4 at 2.72 and 2 at 2.81 Å). Se1 has 1 Se at 2.39 Å and 2 Zr at 2.70 Å. Se2 has 1 Se at 2.39 Å and 2 Zr at 2.72 Å. Se3 has 4 Zr (2 at 2.72 and 2 at 2.81 Å). The shortest Zr–Zr distance is 3.68 Å.", "The strongest bonds, judged by their lengths, form layers, and the shortest contact between those is Se–Se at 3.75 Å.", "Formation energy: −1.097 eV per atom, from ω-Zr (space group P6/mmm; LDA puts this form 15 meV per atom lower than hcp Zr) and trigonal Se (space group P3_121).", "Magnetism: no moments. No lower state came from starting with parallel spins.", "Band gap (LDA): none, as the valence and conduction bands overlap, by at least 0.24 eV. The density of states at the Fermi level, averaged over about 0.1 eV, is 0.16 per eV per atom."]}, "run_times": {"this_calculation": ["LDA single point, 4 runs (8 atoms): from 22 s (180 k-points, light settings) to 44 s (180 k-points, spin-polarised, light settings) on 4 vCPUs (Intel Xeon), summing to 2.3 min.", "LDA relaxation (8 atoms, 120 k-points, 11 steps): 1.7 min on 4 vCPUs (Intel Xeon).", "LDA relaxation, 2 runs (8 atoms): 8 s (210 k-points, 7 steps) and 22 s (504 k-points, 9 steps) on 16 vCPUs (AMD EPYC).", "LDA single point with band energies, 2 runs (8 atoms, 288 k-points): 11 s (bands at 366 k-points) and 21 s (bands at 1,173 k-points) on 16 vCPUs.", "LDA single point with band energies, 2 runs (8 atoms, 288 k-points): 13 s (bands at 36 k-points) and 15 s (bands at 30 k-points) on 4 vCPUs (Intel Xeon).", "Together these used 34 vCPU-minutes."]}}